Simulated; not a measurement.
{"formula": "BaZnF4", "space_group": "Cmc2_1", "property": "phonon spectrum", "method": {"name": "harmonic phonons by finite displacements in r²SCAN", "program": "The DFT code for the forces and phonopy 4.13 for the interpolation, with our own scripts for the force constants and sums", "known_error": "In our tests of r²SCAN on insulators without moments, the highest optical frequency at Γ, without any longitudinal shift, was typically 1.3% from the measured one (91 crystals) and the entropy at 298 K 1.2% (62), with nine in ten within about 6 and 4%, but one soft polar mode was 30% too low."}, "notes": ["The force constants are from frozen waves at 12 distinct wavevectors, on a superlattice that is at least 11 Å across.", "The LO–TO splitting is from Born charges and ε∞ found by perturbation theory with r²SCAN.", "The optical frequencies at Γ are without the shift of the longitudinal modes.", "The sums over the modes are given whether or not the crystal survives to each temperature, and leave out anharmonicity and thermal expansion.", "An instability between the calculated wavevectors could be missed, as could a weak one to a uniform strain.", "The Debye temperature is that of a Debye spectrum with the same mean frequency, and can lie far from the usual one, which rests on the sound waves.", "The dispersion's lines are in the reciprocal axes of the conventional cell, and run from Γ up to the wave that doubles the primitive cell. A point with * is interpolated, which is least sure for the lowest branches, and can make a real mode imaginary. At ζ = 0 the longitudinal modes have their shift for that direction.", "Wavevectors q are in the reciprocal axes of the conventional cell. After ≡ comes the shortest equivalent one.", "The remaining notes are on the crystal's structure and ground state.", "The gap of a halide in r²SCAN is typically 25 to 35% too narrow, by our tests."], "values": {"has_imaginary_modes": false, "highest_frequency_cm-1": 499, "optical_frequencies_at_gamma_cm-1": [53, 71, 77, 87, 93, 112, 114, 136, 144, 161, 167, 169, 180, 183, 183, 192, 198, 203, 224, 241, 242, 245, 254, 278, 293, 310, 324, 339, 367, 408, 429, 442, 485], "highest_longitudinal_frequency_at_gamma_cm-1": 499, "frequencies_at_zone_boundary_cm-1": {"q = (1/2, 1/2, 1/2)": [19, 19, 76, 76, 102, 102, 112, 112, 119, 119, 152, 152, 164, 164, 182, 182, 193, 193, 216, 216, 230, 230, 246, 246, 253, 253, 282, 282, 316, 316, 358, 358, 405, 405, 483, 483], "q = (1/2, 1/2, 0)": [37, 49, 78, 88, 92, 111, 113, 114, 123, 125, 135, 151, 160, 166, 172, 176, 187, 199, 202, 222, 225, 231, 240, 250, 250, 255, 278, 283, 316, 327, 338, 364, 403, 441, 447, 498], "q = (1, 0, 0) ≡ (0, 1, 0)": [39, 49, 50, 52, 73, 83, 90, 92, 112, 117, 137, 143, 154, 167, 169, 182, 186, 191, 196, 196, 203, 233, 235, 250, 254, 262, 292, 305, 321, 338, 341, 350, 433, 434, 455, 499], "q = (0, 0, 1/2)": [50, 50, 72, 72, 77, 77, 94, 94, 102, 102, 134, 134, 162, 162, 177, 177, 197, 197, 197, 197, 213, 213, 251, 251, 253, 253, 305, 305, 333, 333, 364, 364, 417, 417, 478, 478], "q = (1, 0, 1/2) ≡ (0, 1, 1/2)": [55, 55, 71, 71, 75, 75, 99, 99, 107, 107, 140, 140, 158, 158, 174, 174, 200, 200, 202, 202, 207, 207, 249, 249, 258, 258, 299, 299, 333, 333, 376, 376, 404, 404, 480, 480]}, "dispersion_cm-1": {"(ζ, 0, 0)": {"ζ = 0": [0, 0, 0, 53, 71, 77, 87, 93, 112, 114, 136, 144, 161, 167, 180, 183, 183, 186, 192, 203, 224, 241, 242, 245, 249, 278, 293, 310, 318, 324, 367, 401, 408, 429, 442, 485], "ζ = 1/2*": [39, 48, 78, 84, 102, 104, 112, 115, 121, 129, 134, 149, 161, 166, 174, 177, 184, 191, 210, 222, 222, 234, 236, 245, 255, 261, 275, 278, 319, 327, 341, 361, 403, 441, 447, 498], "ζ = 1": [39, 49, 50, 52, 73, 83, 90, 92, 112, 117, 137, 143, 154, 167, 169, 182, 186, 191, 196, 196, 203, 233, 235, 250, 254, 262, 292, 305, 321, 338, 341, 350, 433, 434, 455, 499]}, "(0, ζ, 0)": {"ζ = 0": [0, 0, 0, 71, 73, 77, 93, 106, 112, 114, 136, 153, 161, 167, 169, 180, 183, 183, 192, 198, 203, 240, 241, 245, 254, 268, 278, 293, 324, 325, 339, 387, 429, 442, 442, 499], "ζ = 1/2*": [23, 27, 42, 64, 70, 78, 93, 102, 112, 116, 136, 148, 158, 167, 168, 182, 183, 186, 195, 198, 204, 234, 241, 247, 254, 264, 285, 300, 322, 326, 340, 373, 430, 437, 450, 499], "ζ = 1": [39, 49, 50, 52, 73, 83, 90, 92, 112, 117, 137, 143, 154, 167, 169, 182, 186, 191, 196, 196, 203, 233, 235, 250, 254, 262, 292, 305, 321, 338, 341, 350, 433, 434, 455, 499]}, "(0, 0, ζ)": {"ζ = 0": [0, 0, 0, 53, 76, 77, 87, 95, 112, 114, 144, 145, 167, 169, 172, 183, 183, 186, 198, 203, 209, 224, 242, 245, 251, 254, 291, 310, 324, 339, 349, 367, 408, 436, 481, 485], "ζ = 1/4*": [28, 40, 53, 64, 67, 79, 86, 100, 108, 108, 134, 145, 164, 167, 171, 182, 188, 189, 198, 200, 214, 221, 245, 247, 253, 255, 297, 308, 327, 337, 352, 370, 409, 429, 479, 482], "ζ = 1/2": [50, 50, 72, 72, 77, 77, 94, 94, 102, 102, 134, 134, 162, 162, 177, 177, 197, 197, 197, 197, 213, 213, 251, 251, 253, 253, 305, 305, 333, 333, 364, 364, 417, 417, 478, 478]}}, "density_of_states": {"bin_width_cm-1": 25, "percent_of_modes": [0, 4, 6, 8, 7, 7, 7, 11, 7, 9, 6, 4, 4, 4, 3, 1, 4, 2, 2, 4]}, "mean_frequency_cm-1": 216, "mean_frequency_by_element_cm-1": {"Ba": 98, "Zn": 193, "F": 252}, "debye_temperature_of_the_mean_frequency_K": 415, "widest_gap_cm-1": 0, "zero_point_energy_meV_per_atom": 40.2, "vibrational_free_energy_meV_per_atom": {"50 K": 40, "100 K": 36, "200 K": 20, "298 K": -6, "600 K": -127, "1000 K": -346}, "vibrational_entropy_J_per_K_mol_atoms": {"50 K": 3.2, "100 K": 9.6, "200 K": 21.2, "298 K": 29.7, "600 K": 46.1, "1000 K": 58.6}, "isochoric_heat_capacity_J_per_K_mol_atoms": {"50 K": 5.8, "100 K": 13.0, "200 K": 20.0, "298 K": 22.4, "600 K": 24.2, "1000 K": 24.7}, "isochoric_specific_heat_at_298_K_J_per_g_K": 0.482, "mean_on_site_force_constant_N_per_m": {"Ba": 105, "Zn": 183, "F": 85}, "rms_displacement_along_one_axis_at_298_K_Å": {"Ba": 0.119, "Zn": 0.092, "F": 0.13}, "rms_displacement_along_one_axis_at_0_K_Å": {"Ba": 0.042, "Zn": 0.043, "F": 0.068}, "rms_displacement_by_axis_at_298_K_Å": {"Ba": {"a": 0.083, "b": 0.145, "c": 0.122}, "Zn": {"a": 0.095, "b": 0.092, "c": 0.089}, "F": {"a": 0.122, "b": 0.142, "c": 0.127}}}, "structure": {"cell": {"a": 4.212, "b": 14.497, "c": 5.823}, "sites": [["Ba", "4a", 0, 0.1463, 0], ["Zn", "4a", 0, 0.4122, 0.0375], ["F", "4a", 0, 0.0777, 0.5483], ["F", "4a", 0, 0.3012, 0.2394], ["F", "4a", 0, 0.3312, 0.767], ["F", "4a", 0, 0.4718, 0.3615]], "relaxed_in": "r²SCAN", "starting_structure": "a measured one from the Crystallography Open Database"}, "ground_state": {"method": "r²SCAN", "program": "dft", "energy_above_hull_meV_per_atom": 2, "magnetic_order": "none"}, "notes_on_the_results": {"notes": ["The zone's boundary is listed only where a wave doubles the cell. The softest mode there has 72% of its kinetic energy on Ba and 25% on F. F moves furthest.", "The spectrum has no gap wider than 6 cm⁻¹."]}, "run_times": {"this_property": ["r²SCAN single point, 61 runs: from 9 s (12 atoms, 48 k-points) to 26 s (24 atoms, 24 k-points) on 4 vCPUs (AMD EPYC), summing to 18 min.", "r²SCAN single point, 81 runs: from 8 s (36 atoms, 16 k-points) to 25 s (72 atoms, 8 k-points) on 16 vCPUs (AMD EPYC), summing to 23 min.", "r²SCAN single point, 36 runs (24 atoms, 24 k-points): 17 to 24 s each on 4 vCPUs (AMD EPYC), summing to 12 min.", "r²SCAN DFPT permittivity and Born charges with their ground state (12 atoms, 48 k-points, further k-points of its own for the field's response): 9 s on 16 vCPUs (AMD EPYC).", "phonopy, phonon spectrum and thermal properties from given force constants (12 atoms): 4 s on 4 vCPUs (AMD EPYC).", "phonopy, phonon density of states from given force constants (12 atoms): 3 s on 4 vCPUs (AMD EPYC).", "phonopy, phonon dispersion from given force constants (12 atoms): 2 s on 4 vCPUs (AMD EPYC).", "Together these used 8.3 vCPU-hours."]}}